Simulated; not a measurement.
{"material": "amorphous La₀.₉Sr₀.₁O₁.₄₅ on GaN", "family": "amorphous insulators on GaN and silicon carbide", "design": {"channel": "GaN", "host": "La", "guest": "Sr", "share": 0.1, "nitrogen": 0}, "what": "one periodic stack of amorphous La₀.₉Sr₀.₁O₁.₄₅ and GaN(0001), with two interfaces", "formula": "Ga120La36Sr4H18N120O67", "method": "Quenched from the melt with the learned potential PET-MAD, and partly relaxed in r²SCAN with the channel's inner planes held. The barriers use this stack's line-up, HSE06 edges for the channel, and dielectric-dependent PBE0 edges for the vibrating glass. The channel is two mirrored halves, whose backs are capped with hydrogen and face each other across a gap.", "check_against_measurements": {"summary": "Barriers for holes were compared with 18 photoemission values from three groups, mostly of simple oxides on GaN. A change of insulator within one group's values was 0.63 eV off, against 1.03 eV for predicting no change, but among the metal oxides alone it was hardly better than predicting no change. Barriers for electrons failed the same check (1.6 eV off, no better than no change), and oxynitrides, the interface's own dipole and the other properties are unchecked.", "properties": {"barrier for holes": {"bar": "missed, with an error in a change of 0.63 eV, where 0.5 was allowed and predicting no change gives 1.03", "least_change_taken_as_resolved": "0.65 eV"}}, "failed": {"barrier for electrons": "an error in a change of 1.63 eV, against a bar of 0.50 and 1.60 for predicting no change"}}, "known_limit": "Against 12 measured cases on GaN and SiC, ten of this method's conduction edges were within about 0.8 eV, as often high as low. MgO's was about 3 eV too low, and that of an oxide of Al and Ti 1.5 eV too high. So a change in the barrier for electrons between insulators was no better than predicting none.", "caveats": ["By our own rule, a cell is partly crystallised if its cations' strongest Bragg peak is over half a perfect crystal's. Glassy ones have 0.15 to 0.4 of it, and some lie between.", "The hybrid's gaps of these glasses can miss those of real films by about 2 eV either way. Silica's is 9.9 eV against a measured 8.9 (Afanas'ev and Stesmans, 2000), and MgO's barriers on GaN are 2.3 eV for holes and 0.1 for electrons, against a measured 1.2 and 2.8 (Supardan and colleagues, 2019)."], "caution": "Some of these results are doubtful; see the notes after them.", "against_photoemission": "This very pair wasn't compared. In the check's La₂O₃ on GaN, the barrier for holes is 0.97 eV below one group's measured value. This design may miss by another amount.", "quench_ps": 13.8, "partly_crystallised": false, "strongest_bragg_peak_of_the_cations": 0.467, "barriers_ev": {"electrons": 1.82, "holes": -0.262}, "r2scan_gap_at_one_k_point_ev": 1.384, "largest_force_left_ev_angstrom": 0.618, "structure_from_learned_potential": {"lattice_angstrom": [[9.567, 5.524, 0.0], [-9.567, 5.524, 0.0], [0.0, 0.0, 49.779]], "sites_fractional": [["Ga", 0.9995, 0.502, 0.5635], ["Ga", 0.1706, 0.8362, 0.5551], ["Ga", 0.9994, 0.0002, 0.5535], ["Ga", 0.158, 0.3304, 0.5668], ["Ga", 0.336, 0.6653, 0.5566], ["Ga", 0.3219, 0.1605, 0.5643], ["Ga", 0.4989, 0.492, 0.5678], ["Ga", 0.6622, 0.8244, 0.5645], ["Ga", 0.5, 0.0014, 0.5639], ["Ga", 0.6722, 0.3319, 0.5665], ["Ga", 0.8367, 0.6688, 0.5663], ["Ga", 0.8292, 0.1595, 0.565], ["N", 0.1693, 0.6677, 0.5494], ["N", 0.3348, 0.0023, 0.5493], ["N", 0.1637, 0.1711, 0.5494], ["N", 0.3308, 0.4944, 0.5526], ["N", 0.5008, 0.8339, 0.5502], ["N", 0.4975, 0.326, 0.5529], ["N", 0.6655, 0.6591, 0.552], ["N", 0.8277, 0.9923, 0.5502], ["N", 0.6676, 0.1647, 0.5508], ["N", 0.8335, 0.5032, 0.5515], ["N", 0.0012, 0.8322, 0.5494], ["N", 0.9952, 0.3315, 0.5516], ["Ga", 0.1656, 0.6644, 0.5094], ["Ga", 0.3365, 0.0032, 0.5102], ["Ga", 0.1696, 0.1704, 0.5102], ["Ga", 0.3337, 0.4965, 0.5117], ["Ga", 0.502, 0.8355, 0.5107], ["Ga", 0.5012, 0.3331, 0.513], ["Ga", 0.6661, 0.6646, 0.5126], ["Ga", 0.8294, 0.9997, 0.5104], ["Ga", 0.6675, 0.1679, 0.512], ["Ga", 0.8321, 0.4997, 0.5122], ["Ga", 0.9976, 0.8303, 0.5092], ["Ga", 0.9992, 0.3324, 0.5122], ["N", 0.0, 0.5, 0.4986], ["N", 0.1667, 0.8333, 0.4986], ["N", 0.0, 0.0, 0.4986], ["N", 0.1667, 0.3333, 0.4986], ["N", 0.3333, 0.6667, 0.4986], ["N", 0.3333, 0.1667, 0.4986], ["N", 0.5, 0.5, 0.4986], ["N", 0.6667, 0.8333, 0.4986], ["N", 0.5, 0.0, 0.4986], ["N", 0.6667, 0.3333, 0.4986], ["N", 0.8333, 0.6667, 0.4986], ["N", 0.8333, 0.1667, 0.4986], ["Ga", 0.0, 0.5, 0.4593], ["Ga", 0.1667, 0.8333, 0.4593], ["Ga", 0.0, 0.0, 0.4593], ["Ga", 0.1667, 0.3333, 0.4593], ["Ga", 0.3333, 0.6667, 0.4593], ["Ga", 0.3333, 0.1667, 0.4593], ["Ga", 0.5, 0.5, 0.4593], ["Ga", 0.6667, 0.8333, 0.4593], ["Ga", 0.5, 0.0, 0.4593], ["Ga", 0.6667, 0.3333, 0.4593], ["Ga", 0.8333, 0.6667, 0.4593], ["Ga", 0.8333, 0.1667, 0.4593], ["N", 0.1667, 0.6667, 0.4464], ["N", 0.3333, 1.0, 0.4464], ["N", 0.1667, 0.1667, 0.4464], ["N", 0.3333, 0.5, 0.4464], ["N", 0.5, 0.8333, 0.4464], ["N", 0.5, 0.3333, 0.4464], ["N", 0.6667, 0.6667, 0.4464], ["N", 0.8333, 1.0, 0.4464], ["N", 0.6667, 0.1667, 0.4464], ["N", 0.8333, 0.5, 0.4464], ["N", 0.0, 0.8333, 0.4464], ["N", 1.0, 0.3333, 0.4464], ["Ga", 0.1667, 0.6667, 0.4071], ["Ga", 0.3333, 1.0, 0.4071], ["Ga", 0.1667, 0.1667, 0.4071], ["Ga", 0.3333, 0.5, 0.4071], ["Ga", 0.5, 0.8333, 0.4071], ["Ga", 0.5, 0.3333, 0.4071], ["Ga", 0.6667, 0.6667, 0.4071], ["Ga", 0.8333, 1.0, 0.4071], ["Ga", 0.6667, 0.1667, 0.4071], ["Ga", 0.8333, 0.5, 0.4071], ["Ga", 0.0, 0.8333, 0.4071], ["Ga", 1.0, 0.3333, 0.4071], ["N", 0.0, 0.5, 0.3943], ["N", 0.1667, 0.8333, 0.3943], ["N", 0.0, 0.0, 0.3943], ["N", 0.1667, 0.3333, 0.3943], ["N", 0.3333, 0.6667, 0.3943], ["N", 0.3333, 0.1667, 0.3943], ["N", 0.5, 0.5, 0.3943], ["N", 0.6667, 0.8333, 0.3943], ["N", 0.5, 0.0, 0.3943], ["N", 0.6667, 0.3333, 0.3943], ["N", 0.8333, 0.6667, 0.3943], ["N", 0.8333, 0.1667, 0.3943], ["Ga", 0.0, 0.5, 0.3549], ["Ga", 0.1667, 0.8333, 0.3549], ["Ga", 0.0, 0.0, 0.3549], ["Ga", 0.1667, 0.3333, 0.3549], ["Ga", 0.3333, 0.6667, 0.3549], ["Ga", 0.3333, 0.1667, 0.3549], ["Ga", 0.5, 0.5, 0.3549], ["Ga", 0.6667, 0.8333, 0.3549], ["Ga", 0.5, 0.0, 0.3549], ["Ga", 0.6667, 0.3333, 0.3549], ["Ga", 0.8333, 0.6667, 0.3549], ["Ga", 0.8333, 0.1667, 0.3549], ["N", 0.1667, 0.6667, 0.3421], ["N", 0.3333, 1.0, 0.3421], ["N", 0.1667, 0.1667, 0.3421], ["N", 0.3333, 0.5, 0.3421], ["N", 0.5, 0.8333, 0.3421], ["N", 0.5, 0.3333, 0.3421], ["N", 0.6667, 0.6667, 0.3421], ["N", 0.8333, 1.0, 0.3421], ["N", 0.6667, 0.1667, 0.3421], ["N", 0.8333, 0.5, 0.3421], ["N", 0.0, 0.8333, 0.3421], ["N", 1.0, 0.3333, 0.3421], ["H", 0.3333, 1.0, 0.3216], ["H", 0.1667, 0.1667, 0.3216], ["H", 0.3333, 0.5, 0.3216], ["H", 0.5, 0.8333, 0.3216], ["H", 0.6667, 0.6667, 0.3216], ["H", 0.6667, 0.1667, 0.3216], ["H", 0.8333, 0.5, 0.3216], ["H", 0.0, 0.8333, 0.3216], ["H", 1.0, 0.3333, 0.3216], ["Ga", 0.0002, 0.4992, 0.0082], ["Ga", 0.1605, 0.8337, 0.9972], ["Ga", 0.0099, 0.0087, 0.0001], ["Ga", 0.171, 0.341, 0.9973], ["Ga", 0.3376, 0.6677, 0.0073], ["Ga", 0.3416, 0.1747, 0.999], ["Ga", 0.5026, 0.5041, 0.999], ["Ga", 0.6738, 0.8329, 0.9987], ["Ga", 0.4968, 0.9968, 0.9974], ["Ga", 0.6813, 0.3321, 0.9997], ["Ga", 0.8294, 0.66, 0.9994], ["Ga", 0.8313, 0.1654, 0.0073], ["N", 0.1689, 0.669, 0.0122], ["N", 0.3309, 0.9984, 0.0113], ["N", 0.1757, 0.1783, 0.0124], ["N", 0.3343, 0.4998, 0.0136], ["N", 0.5053, 0.835, 0.0122], ["N", 0.5127, 0.3394, 0.0117], ["N", 0.6679, 0.6674, 0.013], ["N", 0.838, 0.0018, 0.0132], ["N", 0.6615, 0.1586, 0.0137], ["N", 0.8368, 0.5016, 0.015], ["N", 0.9964, 0.8326, 0.0122], ["N", 0.001, 0.3319, 0.0136], ["Ga", 0.1676, 0.6697, 0.0537], ["Ga", 0.3329, 0.0002, 0.0511], ["Ga", 0.1686, 0.1682, 0.0517], ["Ga", 0.3338, 0.4976, 0.053], ["Ga", 0.5036, 0.8365, 0.0525], ["Ga", 0.5014, 0.3342, 0.0514], ["Ga", 0.6666, 0.6664, 0.0519], ["Ga", 0.8341, 0.9979, 0.0529], ["Ga", 0.6638, 0.1658, 0.0531], ["Ga", 0.831, 0.5004, 0.0538], ["Ga", 0.9992, 0.8329, 0.0516], ["Ga", 0.0019, 0.3324, 0.0539], ["N", 0.0, 0.5, 0.065], ["N", 0.1667, 0.8333, 0.065], ["N", 0.0, 0.0, 0.065], ["N", 0.1667, 0.3333, 0.065], ["N", 0.3333, 0.6667, 0.065], ["N", 0.3333, 0.1667, 0.065], ["N", 0.5, 0.5, 0.065], ["N", 0.6667, 0.8333, 0.065], ["N", 0.5, 0.0, 0.065], ["N", 0.6667, 0.3333, 0.065], ["N", 0.8333, 0.6667, 0.065], ["N", 0.8333, 0.1667, 0.065], ["Ga", 0.0, 0.5, 0.1043], ["Ga", 0.1667, 0.8333, 0.1043], ["Ga", 0.0, 0.0, 0.1043], ["Ga", 0.1667, 0.3333, 0.1043], ["Ga", 0.3333, 0.6667, 0.1043], ["Ga", 0.3333, 0.1667, 0.1043], ["Ga", 0.5, 0.5, 0.1043], ["Ga", 0.6667, 0.8333, 0.1043], ["Ga", 0.5, 0.0, 0.1043], ["Ga", 0.6667, 0.3333, 0.1043], ["Ga", 0.8333, 0.6667, 0.1043], ["Ga", 0.8333, 0.1667, 0.1043], ["N", 0.1667, 0.6667, 0.1172], ["N", 0.3333, 1.0, 0.1172], ["N", 0.1667, 0.1667, 0.1172], ["N", 0.3333, 0.5, 0.1172], ["N", 0.5, 0.8333, 0.1172], ["N", 0.5, 0.3333, 0.1172], ["N", 0.6667, 0.6667, 0.1172], ["N", 0.8333, 1.0, 0.1172], ["N", 0.6667, 0.1667, 0.1172], ["N", 0.8333, 0.5, 0.1172], ["N", 0.0, 0.8333, 0.1172], ["N", 1.0, 0.3333, 0.1172], ["Ga", 0.1667, 0.6667, 0.1565], ["Ga", 0.3333, 1.0, 0.1565], ["Ga", 0.1667, 0.1667, 0.1565], ["Ga", 0.3333, 0.5, 0.1565], ["Ga", 0.5, 0.8333, 0.1565], ["Ga", 0.5, 0.3333, 0.1565], ["Ga", 0.6667, 0.6667, 0.1565], ["Ga", 0.8333, 1.0, 0.1565], ["Ga", 0.6667, 0.1667, 0.1565], ["Ga", 0.8333, 0.5, 0.1565], ["Ga", 0.0, 0.8333, 0.1565], ["Ga", 1.0, 0.3333, 0.1565], ["N", 0.0, 0.5, 0.1694], ["N", 0.1667, 0.8333, 0.1694], ["N", 0.0, 0.0, 0.1694], ["N", 0.1667, 0.3333, 0.1694], ["N", 0.3333, 0.6667, 0.1694], ["N", 0.3333, 0.1667, 0.1694], ["N", 0.5, 0.5, 0.1694], ["N", 0.6667, 0.8333, 0.1694], ["N", 0.5, 0.0, 0.1694], ["N", 0.6667, 0.3333, 0.1694], ["N", 0.8333, 0.6667, 0.1694], ["N", 0.8333, 0.1667, 0.1694], ["Ga", 0.0, 0.5, 0.2087], ["Ga", 0.1667, 0.8333, 0.2087], ["Ga", 0.0, 0.0, 0.2087], ["Ga", 0.1667, 0.3333, 0.2087], ["Ga", 0.3333, 0.6667, 0.2087], ["Ga", 0.3333, 0.1667, 0.2087], ["Ga", 0.5, 0.5, 0.2087], ["Ga", 0.6667, 0.8333, 0.2087], ["Ga", 0.5, 0.0, 0.2087], ["Ga", 0.6667, 0.3333, 0.2087], ["Ga", 0.8333, 0.6667, 0.2087], ["Ga", 0.8333, 0.1667, 0.2087], ["N", 0.1667, 0.6667, 0.2216], ["N", 0.3333, 1.0, 0.2216], ["N", 0.1667, 0.1667, 0.2216], ["N", 0.3333, 0.5, 0.2216], ["N", 0.5, 0.8333, 0.2216], ["N", 0.5, 0.3333, 0.2216], ["N", 0.6667, 0.6667, 0.2216], ["N", 0.8333, 1.0, 0.2216], ["N", 0.6667, 0.1667, 0.2216], ["N", 0.8333, 0.5, 0.2216], ["N", 0.0, 0.8333, 0.2216], ["N", 1.0, 0.3333, 0.2216], ["H", 0.3333, 1.0, 0.242], ["H", 0.1667, 0.1667, 0.242], ["H", 0.3333, 0.5, 0.242], ["H", 0.5, 0.8333, 0.242], ["H", 0.6667, 0.6667, 0.242], ["H", 0.6667, 0.1667, 0.242], ["H", 0.8333, 0.5, 0.242], ["H", 0.0, 0.8333, 0.242], ["H", 1.0, 0.3333, 0.242], ["O", 0.5037, 0.4298, 0.7702], ["O", 0.4847, 0.5136, 0.9629], ["O", 0.7492, 0.3325, 0.966], ["O", 0.7714, 0.4395, 0.9111], ["La", 0.0177, 0.0418, 0.6207], ["La", 0.7763, 0.0932, 0.8192], ["O", 0.3801, 0.0565, 0.713], ["La", 0.8833, 0.0737, 0.686], ["La", 0.7635, 0.5817, 0.876], ["O", 0.3273, 0.2511, 0.8346], ["O", 0.7884, 0.2916, 0.8033], ["La", 0.4693, 0.1918, 0.6236], ["O", 0.19, 0.0894, 0.9069], ["O", 0.1665, 0.5905, 0.9124], ["O", 0.9773, 0.7283, 0.9054], ["O", 0.4903, 0.4745, 0.6043], ["O", 0.5445, 0.5008, 0.9039], ["O", 0.616, 0.5747, 0.8368], ["La", 0.2271, 0.9829, 0.8108], ["O", 0.1329, 0.8148, 0.961], ["La", 0.6042, 0.143, 0.6951], ["O", 0.9677, 0.5546, 0.7428], ["O", 0.0388, 0.0308, 0.7103], ["La", 0.3995, 0.1858, 0.7521], ["O", 0.9305, 0.2963, 0.9097], ["O", 0.4835, 0.6373, 0.6528], ["O", 0.8783, 0.9876, 0.9127], ["O", 0.6613, 0.0321, 0.8603], ["O", 0.7878, 0.5622, 0.7928], ["La", 0.9131, 0.8264, 0.94], ["O", 0.8045, 0.9138, 0.6476], ["La", 0.6684, 0.9737, 0.9324], ["O", 0.0844, 0.1726, 0.6566], ["O", 0.3942, 0.7463, 0.7623], ["La", 0.581, 0.3662, 0.8135], ["O", 0.8912, 0.2688, 0.7113], ["O", 0.1813, 0.7589, 0.7994], ["O", 0.8819, 0.7248, 0.6016], ["O", 0.4806, 0.9974, 0.5996], ["O", 0.6412, 0.9596, 0.7086], ["La", 0.2256, 0.0723, 0.6811], ["La", 0.7116, 0.5638, 0.7479], ["La", 0.9189, 0.3407, 0.626], ["O", 0.1925, 0.4772, 0.7925], ["O", 0.2606, 0.1113, 0.5986], ["La", 0.0547, 0.7097, 0.6307], ["O", 0.515, 0.789, 0.9111], ["O", 0.2079, 0.2439, 0.7626], ["O", 0.4959, 0.9824, 0.961], ["O", 0.9729, 0.5509, 0.8592], ["O", 0.1108, 0.9244, 0.6462], ["O", 0.1595, 0.9279, 0.8556], ["La", 0.7845, 0.7582, 0.8115], ["O", 0.6296, 0.8484, 0.8069], ["O", 0.6444, 0.3013, 0.736], ["La", 0.0755, 0.202, 0.9305], ["O", 0.8193, 0.8157, 0.8593], ["La", 0.8351, 0.304, 0.7553], ["La", 0.1024, 0.4271, 0.8737], ["O", 0.6962, 0.3258, 0.6027], ["La", 0.1633, 0.7495, 0.8779], ["La", 0.6323, 0.8676, 0.7546], ["O", 0.6376, 0.8042, 0.6002], ["La", 0.7049, 0.2297, 0.8848], ["La", 0.0103, 0.0092, 0.8698], ["La", 0.2905, 0.4108, 0.6401], ["La", 0.6729, 0.6661, 0.6303], ["O", 0.0029, 0.2206, 0.8454], ["O", 0.5477, 0.6405, 0.7306], ["La", 0.3274, 0.4985, 0.7513], ["O", 0.0193, 0.011, 0.8083], ["O", 0.3846, 0.2744, 0.6584], ["La", 0.024, 0.4903, 0.6943], ["O", 0.6209, 0.3393, 0.8595], ["O", 0.4792, 0.0457, 0.6562], ["Sr", 0.4587, 0.7231, 0.6941], ["O", 0.5004, 0.1742, 0.9091], ["O", 0.0353, 0.5445, 0.5987], ["O", 0.7077, 0.8504, 0.9627], ["O", 0.131, 0.3054, 0.6028], ["La", 0.1657, 0.2709, 0.8094], ["O", 0.1577, 0.3871, 0.9625], ["La", 0.1894, 0.7514, 0.7522], ["La", 0.3132, 0.0112, 0.9366], ["Sr", 0.9808, 0.5313, 0.8104], ["La", 0.961, 0.5067, 0.9362], ["La", 0.5939, 0.3946, 0.9423], ["O", 0.2448, 0.3699, 0.8989], ["La", 0.3907, 0.281, 0.8806], ["O", 0.915, 0.5593, 0.6599], ["O", 0.7991, 0.796, 0.7625], ["O", 0.4483, 0.1354, 0.7932], ["Sr", 0.5703, 0.7752, 0.8646], ["O", 0.1196, 0.4674, 0.6545], ["O", 0.8284, 0.1255, 0.6011], ["La", 0.3774, 0.5667, 0.9275], ["O", 0.7753, 0.1734, 0.6576], ["O", 0.1817, 0.9555, 0.762], ["O", 0.2934, 0.6505, 0.8571], ["O", 0.2349, 0.5857, 0.7172], ["La", 0.6277, 0.9722, 0.63], ["O", 0.8284, 0.0924, 0.7684], ["O", 0.3723, 0.1953, 0.9626], ["La", 0.0086, 0.0188, 0.756], ["O", 0.0323, 0.0346, 0.9641], ["O", 0.809, 0.6146, 0.9635], ["Sr", 0.3632, 0.7055, 0.8104]]}, "structure_after_r2scan": {"lattice_angstrom": [[9.567, 5.524, 0.0], [-9.567, 5.524, 0.0], [0.0, 0.0, 49.779]], "sites_fractional": [["Ga", 0.9977, 0.5023, 0.5639], ["Ga", 0.171, 0.8377, 0.5569], ["Ga", 0.0003, 0.0004, 0.5549], ["Ga", 0.1568, 0.3307, 0.5667], ["Ga", 0.3359, 0.6669, 0.5577], ["Ga", 0.3209, 0.1606, 0.5643], ["Ga", 0.4978, 0.4929, 0.568], ["Ga", 0.6612, 0.8249, 0.5648], ["Ga", 0.4991, 0.0019, 0.564], ["Ga", 0.6695, 0.3314, 0.5667], ["Ga", 0.8345, 0.6688, 0.5668], ["Ga", 0.8279, 0.1599, 0.5656], ["N", 0.1687, 0.6686, 0.5497], ["N", 0.3341, 0.0027, 0.5491], ["N", 0.1629, 0.1717, 0.5492], ["N", 0.3299, 0.4957, 0.5524], ["N", 0.5002, 0.8345, 0.55], ["N", 0.4961, 0.3267, 0.5527], ["N", 0.6643, 0.6598, 0.5519], ["N", 0.8285, 0.9931, 0.5505], ["N", 0.667, 0.1651, 0.5508], ["N", 0.8316, 0.5032, 0.5516], ["N", 0.001, 0.8321, 0.5496], ["N", 0.9937, 0.3321, 0.5515], ["Ga", 0.1657, 0.665, 0.5101], ["Ga", 0.3359, 0.0027, 0.5106], ["Ga", 0.1691, 0.1701, 0.5106], ["Ga", 0.3336, 0.4969, 0.5122], ["Ga", 0.5017, 0.8354, 0.511], ["Ga", 0.501, 0.3332, 0.5133], ["Ga", 0.666, 0.6646, 0.5129], ["Ga", 0.8298, 0.9996, 0.5111], ["Ga", 0.6674, 0.1679, 0.5123], ["Ga", 0.8317, 0.4998, 0.5126], ["Ga", 0.9979, 0.8305, 0.51], ["Ga", 0.9989, 0.3325, 0.5126], ["N", 0.0, 0.5, 0.4986], ["N", 0.1667, 0.8333, 0.4986], ["N", 0.0, 0.0, 0.4986], ["N", 0.1667, 0.3333, 0.4986], ["N", 0.3333, 0.6667, 0.4986], ["N", 0.3333, 0.1667, 0.4986], ["N", 0.5, 0.5, 0.4986], ["N", 0.6667, 0.8333, 0.4986], ["N", 0.5, 0.0, 0.4986], ["N", 0.6667, 0.3333, 0.4986], ["N", 0.8333, 0.6667, 0.4986], ["N", 0.8333, 0.1667, 0.4986], ["Ga", 0.0, 0.5, 0.4593], ["Ga", 0.1667, 0.8333, 0.4593], ["Ga", 0.0, 0.0, 0.4593], ["Ga", 0.1667, 0.3333, 0.4593], ["Ga", 0.3333, 0.6667, 0.4593], ["Ga", 0.3333, 0.1667, 0.4593], ["Ga", 0.5, 0.5, 0.4593], ["Ga", 0.6667, 0.8333, 0.4593], ["Ga", 0.5, 0.0, 0.4593], ["Ga", 0.6667, 0.3333, 0.4593], ["Ga", 0.8333, 0.6667, 0.4593], ["Ga", 0.8333, 0.1667, 0.4593], ["N", 0.1667, 0.6667, 0.4464], ["N", 0.3333, 1.0, 0.4464], ["N", 0.1667, 0.1667, 0.4464], ["N", 0.3333, 0.5, 0.4464], ["N", 0.5, 0.8333, 0.4464], ["N", 0.5, 0.3333, 0.4464], ["N", 0.6667, 0.6667, 0.4464], ["N", 0.8333, 1.0, 0.4464], ["N", 0.6667, 0.1667, 0.4464], ["N", 0.8333, 0.5, 0.4464], ["N", 0.0, 0.8333, 0.4464], ["N", 1.0, 0.3333, 0.4464], ["Ga", 0.1667, 0.6667, 0.4071], ["Ga", 0.3333, 1.0, 0.4071], ["Ga", 0.1667, 0.1667, 0.4071], ["Ga", 0.3333, 0.5, 0.4071], ["Ga", 0.5, 0.8333, 0.4071], ["Ga", 0.5, 0.3333, 0.4071], ["Ga", 0.6667, 0.6667, 0.4071], ["Ga", 0.8333, 1.0, 0.4071], ["Ga", 0.6667, 0.1667, 0.4071], ["Ga", 0.8333, 0.5, 0.4071], ["Ga", 0.0, 0.8333, 0.4071], ["Ga", 1.0, 0.3333, 0.4071], ["N", 0.0, 0.5, 0.3943], ["N", 0.1667, 0.8333, 0.3943], ["N", 0.0, 0.0, 0.3943], ["N", 0.1667, 0.3333, 0.3943], ["N", 0.3333, 0.6667, 0.3943], ["N", 0.3333, 0.1667, 0.3943], ["N", 0.5, 0.5, 0.3943], ["N", 0.6667, 0.8333, 0.3943], ["N", 0.5, 0.0, 0.3943], ["N", 0.6667, 0.3333, 0.3943], ["N", 0.8333, 0.6667, 0.3943], ["N", 0.8333, 0.1667, 0.3943], ["Ga", 0.0, 0.5, 0.3549], ["Ga", 0.1667, 0.8333, 0.3549], ["Ga", 0.0, 0.0, 0.3549], ["Ga", 0.1667, 0.3333, 0.3549], ["Ga", 0.3333, 0.6667, 0.3549], ["Ga", 0.3333, 0.1667, 0.3549], ["Ga", 0.5, 0.5, 0.3549], ["Ga", 0.6667, 0.8333, 0.3549], ["Ga", 0.5, 0.0, 0.3549], ["Ga", 0.6667, 0.3333, 0.3549], ["Ga", 0.8333, 0.6667, 0.3549], ["Ga", 0.8333, 0.1667, 0.3549], ["N", 0.1667, 0.6667, 0.3421], ["N", 0.3333, 1.0, 0.3421], ["N", 0.1667, 0.1667, 0.3421], ["N", 0.3333, 0.5, 0.3421], ["N", 0.5, 0.8333, 0.3421], ["N", 0.5, 0.3333, 0.3421], ["N", 0.6667, 0.6667, 0.3421], ["N", 0.8333, 1.0, 0.3421], ["N", 0.6667, 0.1667, 0.3421], ["N", 0.8333, 0.5, 0.3421], ["N", 0.0, 0.8333, 0.3421], ["N", 1.0, 0.3333, 0.3421], ["H", 0.3333, 1.0, 0.3216], ["H", 0.1667, 0.1667, 0.3216], ["H", 0.3333, 0.5, 0.3216], ["H", 0.5, 0.8333, 0.3216], ["H", 0.6667, 0.6667, 0.3216], ["H", 0.6667, 0.1667, 0.3216], ["H", 0.8333, 0.5, 0.3216], ["H", 0.0, 0.8333, 0.3216], ["H", 1.0, 0.3333, 0.3216], ["Ga", 0.9808, 0.4812, 0.0012], ["Ga", 0.1584, 0.8304, 0.9973], ["Ga", 0.0088, 0.0108, 0.0002], ["Ga", 0.1715, 0.3423, 0.9976], ["Ga", 0.3314, 0.6647, 0.0061], ["Ga", 0.3417, 0.1736, 0.9987], ["Ga", 0.503, 0.5063, 0.9989], ["Ga", 0.673, 0.8347, 0.9981], ["Ga", 0.4973, 0.9973, 0.9973], ["Ga", 0.6894, 0.3394, 0.0023], ["Ga", 0.8286, 0.6607, 0.9998], ["Ga", 0.8351, 0.1735, 0.0045], ["N", 0.1584, 0.6593, 0.0107], ["N", 0.3303, 0.9971, 0.0113], ["N", 0.1775, 0.1787, 0.0124], ["N", 0.3355, 0.5009, 0.0137], ["N", 0.5016, 0.8329, 0.0119], ["N", 0.5141, 0.3404, 0.0115], ["N", 0.6676, 0.6697, 0.013], ["N", 0.8363, 0.0052, 0.0126], ["N", 0.6622, 0.1607, 0.0136], ["N", 0.8381, 0.5085, 0.0168], ["N", 0.9962, 0.8349, 0.0121], ["N", 0.005, 0.3323, 0.0146], ["Ga", 0.1636, 0.6663, 0.0518], ["Ga", 0.3326, 0.9998, 0.0508], ["Ga", 0.1688, 0.1691, 0.0514], ["Ga", 0.3335, 0.4979, 0.0527], ["Ga", 0.5026, 0.8354, 0.0519], ["Ga", 0.5021, 0.3346, 0.0512], ["Ga", 0.6669, 0.6668, 0.0517], ["Ga", 0.8339, 0.9997, 0.0521], ["Ga", 0.6646, 0.1651, 0.0528], ["Ga", 0.8337, 0.5018, 0.0541], ["Ga", 0.999, 0.8329, 0.0513], ["Ga", 0.0019, 0.3338, 0.0532], ["N", 0.0, 0.5, 0.065], ["N", 0.1667, 0.8333, 0.065], ["N", 0.0, 0.0, 0.065], ["N", 0.1667, 0.3333, 0.065], ["N", 0.3333, 0.6667, 0.065], ["N", 0.3333, 0.1667, 0.065], ["N", 0.5, 0.5, 0.065], ["N", 0.6667, 0.8333, 0.065], ["N", 0.5, 0.0, 0.065], ["N", 0.6667, 0.3333, 0.065], ["N", 0.8333, 0.6667, 0.065], ["N", 0.8333, 0.1667, 0.065], ["Ga", 0.0, 0.5, 0.1043], ["Ga", 0.1667, 0.8333, 0.1043], ["Ga", 0.0, 0.0, 0.1043], ["Ga", 0.1667, 0.3333, 0.1043], ["Ga", 0.3333, 0.6667, 0.1043], ["Ga", 0.3333, 0.1667, 0.1043], ["Ga", 0.5, 0.5, 0.1043], ["Ga", 0.6667, 0.8333, 0.1043], ["Ga", 0.5, 0.0, 0.1043], ["Ga", 0.6667, 0.3333, 0.1043], ["Ga", 0.8333, 0.6667, 0.1043], ["Ga", 0.8333, 0.1667, 0.1043], ["N", 0.1667, 0.6667, 0.1172], ["N", 0.3333, 1.0, 0.1172], ["N", 0.1667, 0.1667, 0.1172], ["N", 0.3333, 0.5, 0.1172], ["N", 0.5, 0.8333, 0.1172], ["N", 0.5, 0.3333, 0.1172], ["N", 0.6667, 0.6667, 0.1172], ["N", 0.8333, 1.0, 0.1172], ["N", 0.6667, 0.1667, 0.1172], ["N", 0.8333, 0.5, 0.1172], ["N", 0.0, 0.8333, 0.1172], ["N", 1.0, 0.3333, 0.1172], ["Ga", 0.1667, 0.6667, 0.1565], ["Ga", 0.3333, 1.0, 0.1565], ["Ga", 0.1667, 0.1667, 0.1565], ["Ga", 0.3333, 0.5, 0.1565], ["Ga", 0.5, 0.8333, 0.1565], ["Ga", 0.5, 0.3333, 0.1565], ["Ga", 0.6667, 0.6667, 0.1565], ["Ga", 0.8333, 1.0, 0.1565], ["Ga", 0.6667, 0.1667, 0.1565], ["Ga", 0.8333, 0.5, 0.1565], ["Ga", 0.0, 0.8333, 0.1565], ["Ga", 1.0, 0.3333, 0.1565], ["N", 0.0, 0.5, 0.1694], ["N", 0.1667, 0.8333, 0.1694], ["N", 0.0, 0.0, 0.1694], ["N", 0.1667, 0.3333, 0.1694], ["N", 0.3333, 0.6667, 0.1694], ["N", 0.3333, 0.1667, 0.1694], ["N", 0.5, 0.5, 0.1694], ["N", 0.6667, 0.8333, 0.1694], ["N", 0.5, 0.0, 0.1694], ["N", 0.6667, 0.3333, 0.1694], ["N", 0.8333, 0.6667, 0.1694], ["N", 0.8333, 0.1667, 0.1694], ["Ga", 0.0, 0.5, 0.2087], ["Ga", 0.1667, 0.8333, 0.2087], ["Ga", 0.0, 0.0, 0.2087], ["Ga", 0.1667, 0.3333, 0.2087], ["Ga", 0.3333, 0.6667, 0.2087], ["Ga", 0.3333, 0.1667, 0.2087], ["Ga", 0.5, 0.5, 0.2087], ["Ga", 0.6667, 0.8333, 0.2087], ["Ga", 0.5, 0.0, 0.2087], ["Ga", 0.6667, 0.3333, 0.2087], ["Ga", 0.8333, 0.6667, 0.2087], ["Ga", 0.8333, 0.1667, 0.2087], ["N", 0.1667, 0.6667, 0.2216], ["N", 0.3333, 1.0, 0.2216], ["N", 0.1667, 0.1667, 0.2216], ["N", 0.3333, 0.5, 0.2216], ["N", 0.5, 0.8333, 0.2216], ["N", 0.5, 0.3333, 0.2216], ["N", 0.6667, 0.6667, 0.2216], ["N", 0.8333, 1.0, 0.2216], ["N", 0.6667, 0.1667, 0.2216], ["N", 0.8333, 0.5, 0.2216], ["N", 0.0, 0.8333, 0.2216], ["N", 1.0, 0.3333, 0.2216], ["H", 0.3333, 1.0, 0.242], ["H", 0.1667, 0.1667, 0.242], ["H", 0.3333, 0.5, 0.242], ["H", 0.5, 0.8333, 0.242], ["H", 0.6667, 0.6667, 0.242], ["H", 0.6667, 0.1667, 0.242], ["H", 0.8333, 0.5, 0.242], ["H", 0.0, 0.8333, 0.242], ["H", 1.0, 0.3333, 0.242], ["O", 0.4876, 0.4297, 0.7711], ["O", 0.4846, 0.515, 0.963], ["O", 0.841, 0.3626, 0.9757], ["O", 0.7679, 0.4352, 0.9126], ["La", 0.0054, 0.0398, 0.6212], ["La", 0.7772, 0.0915, 0.8188], ["O", 0.3633, 0.0554, 0.7126], ["La", 0.8708, 0.0735, 0.6867], ["La", 0.7561, 0.5774, 0.8758], ["O", 0.3191, 0.2496, 0.8354], ["O", 0.7786, 0.287, 0.8044], ["La", 0.4589, 0.1885, 0.6243], ["O", 0.1897, 0.0876, 0.9087], ["O", 0.1791, 0.6011, 0.9118], ["O", 0.9776, 0.7235, 0.9066], ["O", 0.4868, 0.4752, 0.6042], ["O", 0.5397, 0.4911, 0.9054], ["O", 0.6101, 0.5728, 0.838], ["La", 0.2158, 0.9818, 0.8106], ["O", 0.1342, 0.8159, 0.961], ["La", 0.5886, 0.1398, 0.6954], ["O", 0.9505, 0.5519, 0.742], ["O", 0.0277, 0.0316, 0.71], ["La", 0.3838, 0.1855, 0.7518], ["O", 0.9387, 0.3041, 0.9091], ["O", 0.473, 0.6429, 0.6518], ["O", 0.8815, 0.9888, 0.9129], ["O", 0.6697, 0.0323, 0.8619], ["O", 0.7765, 0.5569, 0.7926], ["La", 0.9168, 0.8286, 0.9401], ["O", 0.7924, 0.9109, 0.648], ["La", 0.6693, 0.9686, 0.9302], ["O", 0.0716, 0.176, 0.6563], ["O", 0.3817, 0.7456, 0.7621], ["La", 0.5729, 0.363, 0.8134], ["O", 0.8757, 0.2672, 0.7116], ["O", 0.1673, 0.7567, 0.7999], ["O", 0.8756, 0.7278, 0.6017], ["O", 0.4718, 0.9936, 0.5993], ["O", 0.627, 0.9575, 0.7082], ["La", 0.2128, 0.0729, 0.681], ["La", 0.6948, 0.5589, 0.7479], ["La", 0.9097, 0.34, 0.6271], ["O", 0.1798, 0.4768, 0.7927], ["O", 0.2534, 0.1048, 0.5979], ["La", 0.0462, 0.7068, 0.6317], ["O", 0.5187, 0.7818, 0.9097], ["O", 0.1933, 0.2446, 0.7621], ["O", 0.5092, 0.9937, 0.961], ["O", 0.9635, 0.5467, 0.8596], ["O", 0.099, 0.9245, 0.6459], ["O", 0.1654, 0.9401, 0.8567], ["La", 0.7755, 0.7541, 0.8111], ["O", 0.6197, 0.8453, 0.8083], ["O", 0.6281, 0.3001, 0.7362], ["La", 0.0765, 0.2051, 0.9302], ["O", 0.8201, 0.8133, 0.8594], ["La", 0.8186, 0.3015, 0.7558], ["La", 0.1045, 0.4286, 0.8727], ["O", 0.6872, 0.3222, 0.6027], ["La", 0.1576, 0.75, 0.8763], ["La", 0.6195, 0.864, 0.7541], ["O", 0.6285, 0.8026, 0.6], ["La", 0.7101, 0.233, 0.8842], ["La", 0.005, 0.0122, 0.8687], ["La", 0.2814, 0.4138, 0.6401], ["La", 0.6657, 0.667, 0.6315], ["O", 0.0005, 0.2229, 0.8451], ["O", 0.5316, 0.6362, 0.7298], ["La", 0.3131, 0.498, 0.751], ["O", 0.0061, 0.0106, 0.8092], ["O", 0.3755, 0.2777, 0.658], ["La", 0.0054, 0.4889, 0.6952], ["O", 0.6147, 0.3364, 0.8598], ["O", 0.4616, 0.0385, 0.6561], ["Sr", 0.4416, 0.7222, 0.6939], ["O", 0.5035, 0.1714, 0.9096], ["O", 0.0299, 0.5463, 0.5988], ["O", 0.7077, 0.8494, 0.9623], ["O", 0.1282, 0.3063, 0.6024], ["La", 0.1636, 0.274, 0.8089], ["O", 0.1625, 0.3911, 0.9629], ["La", 0.1743, 0.7494, 0.7521], ["La", 0.3168, 0.0109, 0.936], ["Sr", 0.9712, 0.5261, 0.8106], ["La", 0.9738, 0.5202, 0.9341], ["La", 0.5906, 0.3983, 0.9415], ["O", 0.2425, 0.3668, 0.8981], ["La", 0.3833, 0.2689, 0.8801], ["O", 0.8963, 0.5544, 0.6586], ["O", 0.785, 0.7932, 0.7626], ["O", 0.4337, 0.1363, 0.7929], ["Sr", 0.5667, 0.775, 0.8625], ["O", 0.1118, 0.4758, 0.6546], ["O", 0.8224, 0.1242, 0.6013], ["La", 0.3757, 0.564, 0.9267], ["O", 0.7602, 0.1721, 0.6575], ["O", 0.1689, 0.9554, 0.7624], ["O", 0.2878, 0.6509, 0.8562], ["O", 0.2178, 0.5897, 0.7171], ["La", 0.6153, 0.9675, 0.6307], ["O", 0.815, 0.0895, 0.7685], ["O", 0.3785, 0.1954, 0.9628], ["La", 0.9957, 0.0178, 0.756], ["O", 0.0306, 0.0376, 0.9644], ["O", 0.8066, 0.6085, 0.9641], ["Sr", 0.3526, 0.7067, 0.8098]]}, "definitions": "The barrier for holes is the channel's valence edge less the insulator's, and that for electrons is the insulator's conduction edge less the channel's. By our own rule, the glass's valence edge passes over one filled level for every 20 anions, which in oxides usually puts it 0.2 to 0.7 eV under the highest, and with nitrogen can put it further. Its conduction edge passes over up to as many empty levels that are spread over fewer than ten atoms.", "notes_on_the_results": {"caveats": ["Half or more of this design's stacks partly crystallised, so its mean barriers aren't those of a wholly amorphous insulator."]}, "run_times": ["r²SCAN and HSE06 on the channel's crystal (4 atoms): 11 s on 16 vCPUs (Intel Xeon).", "melt, quench and vibrations of the glass with PET-MAD, 6 runs (93 atoms): 1,514 to 1,642 s each on 4 vCPUs (AMD EPYC).", "r²SCAN relaxation of the glass in the DFT code, 6 runs (93 atoms): 165 to 1,077 s each on 16 vCPUs (AMD EPYC, Intel Xeon).", "levels of the glass in the DFT code, once with HSE06 and twice with dielectric-dependent PBE0, 6 runs (93 atoms): 235 to 712 s each on 16 vCPUs (AMD EPYC, Intel Xeon).", "melt and quench of the insulator on the channel with PET-MAD, 10 runs (275 atoms): 973 to 1,968 s each on 16 vCPUs (AMD EPYC).", "r²SCAN relaxation of the stack in the DFT code, 10 runs (365 atoms): 552 to 1,121 s each on 16 vCPUs (AMD EPYC, Intel Xeon)."]}